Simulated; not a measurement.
{"formula": "Zr5SiSb3", "space_group": "P6_3/mcm", "property": "dilute substitutional solute", "of": {"solute": "Mo"}, "method": {"name": "r²SCAN supercell, relaxed in a fixed cell and corrected for its strain", "program": "dft", "known_error": "In pure non-magnetic metals, plain r²SCAN missed 22 measured heats of solution by 0.13 eV on average and up to 0.5, 32 changes of volume by 0.6 Å³ and up to 3.8, with transition metals' the worst, and 18 bindings with a vacancy by 0.07 eV and up to 0.2, and all three heats at saturation were 0.3 to 0.7 eV too high; no compound was checked."}, "notes": ["One atom of Mo took the place of one of Si or Zr or Sb in a supercell of 54 atoms that repeats every 10.4 Å, and the atoms were relaxed in the fixed cell. Each of four unlike sites was calculated.", "An element's sites are numbered in the order in which the structure lists them.", "The values leave out spin–orbit coupling."], "structure": {"cell": {"a": 8.642, "c": 5.837}, "sites": [["Zr", "4d", "1/3", "2/3", 0], ["Zr", "6g", 0.26, 0, 0.25], ["Si", "2b", 0, 0, 0], ["Sb", "6g", 0.6047, 0, 0.25]], "relaxed_in": "r²SCAN", "starting_structure": "a calculated one from the Materials Project"}, "values": {"replaces": "Si", "heat_of_solution_from_its_element_eV": 0.84, "chemical_potential_of_the_replaced_atom_for_that_heat_from_its_element_eV": -1.56, "heat_of_solution_at_saturation_eV": 0.96, "change_of_volume_Å3_per_solute_atom": 5.0}, "ground_state": {"method": "r²SCAN", "program": "dft", "energy_above_hull_meV_per_atom": 0, "magnetic_order": "none"}, "notes_on_the_results": {"notes": ["Its heat of solution on Si is 0.84 eV, counted from bcc Mo (space group Im-3m). That is for the growth of the host that favours the solute most, with a chemical potential, counted from the element at 0 K, of −1.56 eV for Si, in equilibrium with solid Zr₁₀Sb₇ from our own calculations and solid Zr₅SiSb₂ (structure by analogy). The heat would be 1.01 eV on Zr1, 1.40 eV on Zr2 and 1.53 eV on Sb, in the growth that favours each. So those differences needn't be site preferences. The Mo prefers the site of Si to that of Sb by 0.69 eV where the host is grown poorest in Si or Sb, and the site of Zr1 to that of Si by 0.64 eV where it is poorest in Zr. At saturation the heat on Si is 0.96 eV, with chemical potentials, counted from the elements at 0 K, of −0.11 eV for Mo and −1.56 eV for Si, in equilibrium with solid Zr₁₀Sb₇ from our own calculations, solid ZrMoSi from the Materials Project and solid Zr₅SiSb₂ (structure by analogy). That heat depends on how stable solid Zr₁₀Sb₇ and solid Zr₅SiSb₂ really are, for which only a predicted structure was used. The higher the heat at saturation, the less dissolves.", "With the Mo on Si, relaxing moves the nearest atoms: 6 Zr by 0.03 Å outwards; 2 Si by 0.15 Å inwards. The Mo stays on the site, and as nearest neighbours has 6 Zr at 2.71 Å and 2 Si at 2.76 Å. By the cell's stress and the host's bulk modulus, each atom of Mo would swell the crystal by 5.0 Å³, or 24% of a mean atom's volume. The Mo has next to no moment.", "On Zr1 the Mo would change the volume by −7.2 Å³, and has 2 Zr at 2.83 Å and 6 Sb at 2.99 Å. On Zr2 it would change the volume by −7.5 Å³, and has 2 Si at 2.57 Å and 5 Sb at 2.87 to 3.10 Å. On Sb it would change the volume by −0.8 Å³, and has 9 Zr at 2.71 to 3.23 Å and 2 Sb at 3.14 Å.", "No site between the atoms was calculated. Each cell was relaxed again after the Mo had been pushed 0.3 Å off its place, so that no symmetry could hold it. That gained no more than 0.02 eV. A lower form may still have been missed. Zero-point motion and the entropy of vibrations are left out."]}, "run_times": {"this_property": ["Choice of a supercell: 2 s on 16 vCPUs (AMD EPYC).", "r²SCAN single point, 11 runs: from 17 s (18 atoms, 384 k-points) to 3.2 min (54 atoms, 3×3×3 k-mesh, spin-polarised) on 16 vCPUs (AMD EPYC), summing to 14 min.", "r²SCAN relaxation in a fixed cell, 12 runs (54 atoms, 3×3×3 k-mesh): from 20 s (4 steps) to 2.2 min (6 steps) on 16 vCPUs (AMD EPYC), summing to 15 min.", "Together these used 7.9 vCPU-hours.", "Its runs, timed or not, include those on the perfect crystal, but not any shared ones behind its elements' energies and its competing phases."]}}